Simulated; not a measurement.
{"material": "amorphous As₄₇Se₅₃", "family": "infrared chalcogenide glasses", "design": {"base": "Se", "second": "As", "second_percent": 47, "third": null, "third_percent": 0, "fourth": null, "fourth_percent": 0}, "nominal_atomic_percent": {"As": 47.0, "Se": 53.0}, "method": "One cell of this glass, which learned potentials quenched from the melt and DFT then relaxed. One cell's values scatter about the glass's. The melts were cooled under a load, which was chosen to bring six trial glasses near their measured densities. So fast a quench leaves more disorder than a real glass has, and the composition may really crystallise or unmix. VASP then calculated the cells in r²SCAN+rVV10 at one k-point, without spin. A learned potential proposes how the ions follow a strain or a field, and directions in which it slides are pinned. That can leave one cell's modulus a fifth too high. The moduli are Voigt's averages, an upper bound. Neighbours are counted within 0.4 Å of the sum of their covalent radii but not across four-membered rings, and their means are over the atoms. The mean bond length averages each kind of bond's median. The formation energy is from the elements' crystals and molecules, with no correction. The electrons' responses are plain r²SCAN's. The spectrum is of independent electrons on a finer mesh, with the empty bands raised by HSE06's shift. Tauc's line is fitted where α is 100,000 to 400,000 per cm. The index is at 1550 nm, from that spectrum alone. The index leaves out the defects' absorption, below the Tauc gap or under 0.25 eV in r²SCAN. A nearly gapless cell's index can be a fifth from the others'.", "check_against_measurements": {"summary": "Against measurements on chalcogenide films and glasses, this method's mean error, and its root-mean-square error in a change, were: density 3% low and 4% (32 cases, and 1 with no value); Young's modulus 14% low and 20% (32 cases); index 7% high and 11% (18 cases); dielectric constant κ 4% high and 24% (8 cases, and 2 with no value); Tauc gap 22% low and 29% (27 cases). Over amorphous materials of all sorts, they were 1% high and 2% for 50 bond lengths, and 1% high and 13% for 53 coordination numbers. Between like materials the Tauc gap did no better than predicting no change. There were too few cases to judge dielectric constant κ. No formation energy or thermal conductivity was compared.", "properties": {"density": {"bar": "met", "least_change_taken_as_resolved": "10%"}, "Young's modulus": {"bar": "missed, with an error in a change of 20%, against a bar of 13% and 44% for predicting no change", "least_change_taken_as_resolved": "22%"}, "refractive index": {"bar": "missed, with an error in a change of 11%, against a bar of 3.5% and 22% for predicting no change", "least_change_taken_as_resolved": "13%"}, "mean bond length": {"bar": "missed, with an error in a change of 2.7% among films, against a bar of 2% and 22% for predicting no change", "least_change_taken_as_resolved": "4%"}, "mean coordination number": {"bar": "missed, with an error in a change of 13% (15% among films), against a bar of 10% and 69% for predicting no change", "least_change_taken_as_resolved": "17%"}}, "failed": {"Tauc gap, between like materials": "an error in a change of 29%, against a bar of 9% and 24% for predicting no change"}}, "atoms_in_the_cell": {"As": 46, "Se": 52}, "density_g_per_cm3": 4.522, "youngs_modulus_gpa": 16.436, "mean_coordination": 2.469, "mean_bond_length_angstrom": 2.437, "formation_energy_ev_per_atom": -0.024, "bulk_modulus_gpa": 16.213, "shear_modulus_gpa": 6.174, "failures": [], "structure_from_the_learned_potential": {"cubic_cell_side_angstrom": 14.118, "positions_angstrom": {"As": [[0.776, 7.352, 10.893], [5.308, 13.238, 0.768], [3.695, 8.865, 3.09], [0.413, 4.627, 2.96], [7.203, 6.93, 13.146], [7.607, 6.868, 6.65], [6.026, 3.347, 6.871], [10.202, 8.477, 5.146], [6.576, 1.183, 3.728], [8.431, 11.396, 7.361], [9.288, 9.432, 3.043], [12.968, 5.498, 8.331], [9.824, 6.24, 10.204], [3.224, 8.014, 7.968], [11.021, 12.168, 4.902], [6.639, 10.351, 13.516], [2.865, 9.672, 13.723], [12.283, 1.441, 3.98], [12.362, 3.494, 2.539], [11.167, 10.779, 2.234], [10.699, 2.841, 11.964], [5.97, 6.293, 4.877], [4.196, 13.002, 4.482], [13.976, 8.737, 8.996], [2.249, 0.44, 9.331], [12.108, 12.015, 13.612], [10.453, 13.104, 10.499], [2.773, 11.729, 11.057], [4.296, 7.194, 1.282], [3.646, 1.048, 5.53], [1.27, 11.551, 5.135], [7.458, 3.191, 10.178], [6.304, 6.985, 8.74], [11.037, 6.33, 13.603], [1.204, 1.192, 4.946], [10.365, 4.953, 2.962], [6.285, 3.355, 13.844], [13.453, 1.741, 9.327], [12.827, 3.836, 6.442], [9.999, 13.25, 6.938], [6.878, 13.891, 9.291], [9.415, 3.262, 4.615], [2.888, 4.278, 0.384], [12.691, 2.019, 0.468], [14.02, 8.102, 3.036], [12.469, 9.705, 0.429]], "Se": [[1.831, 9.936, 8.409], [1.394, 2.853, 1.653], [9.96, 1.173, 3.485], [1.025, 9.464, 12.096], [0.187, 6.356, 1.298], [0.985, 2.985, 6.605], [6.676, 7.484, 1.385], [4.271, 1.803, 3.329], [8.23, 11.87, 9.882], [8.62, 1.433, 8.902], [10.337, 1.741, 14.069], [0.53, 3.7, 10.067], [1.898, 7.807, 4.311], [12.348, 4.523, 12.67], [4.812, 9.32, 12.278], [5.293, 9.156, 8.552], [11.497, 6.404, 4.538], [11.567, 2.54, 8.069], [4.105, 5.044, 2.324], [2.89, 6.748, 10.034], [10.994, 7.77, 11.673], [4.12, 2.317, 13.81], [2.208, 12.632, 3.169], [11.658, 12.573, 8.509], [5.566, 5.278, 12.495], [8.163, 7.974, 9.943], [13.043, 0.193, 2.065], [12.395, 1.15, 11.423], [4.07, 13.788, 10.693], [3.428, 11.466, 6.195], [0.264, 13.499, 6.238], [5.83, 10.984, 1.578], [10.892, 6.715, 8.082], [7.207, 1.836, 12.163], [12.018, 10.053, 5.598], [2.099, 2.183, 11.002], [0.417, 10.027, 1.668], [8.893, 5.208, 13.465], [8.114, 4.626, 7.271], [5.222, 8.57, 4.924], [8.747, 11.428, 4.301], [2.518, 12.042, 13.473], [0.79, 12.839, 10.208], [7.21, 0.447, 1.516], [4.453, 5.082, 6.368], [5.263, 2.958, 9.157], [6.538, 12.893, 7.101], [7.282, 3.503, 3.549], [0.156, 7.147, 7.214], [6.462, 12.696, 12.816], [11.596, 11.204, 11.4], [9.926, 11.936, 0.529]]}}, "structure_relaxed_by_dft": {"cubic_cell_side_angstrom": 14.05, "positions_angstrom": {"As": [[0.698, 7.259, 10.891], [5.322, 13.05, 0.908], [3.743, 8.812, 2.959], [14.006, 4.596, 2.512], [7.429, 6.575, 13.128], [7.634, 6.948, 6.516], [6.019, 3.434, 6.918], [10.142, 8.67, 5.499], [6.469, 1.253, 3.711], [8.261, 11.395, 7.325], [9.116, 9.396, 3.352], [12.937, 5.433, 8.174], [9.708, 6.321, 10.278], [3.167, 7.989, 8.008], [10.976, 12.314, 4.916], [6.58, 10.139, 13.514], [2.668, 9.474, 13.767], [12.216, 1.782, 3.564], [11.92, 3.486, 1.754], [10.967, 10.724, 2.353], [10.701, 2.572, 11.659], [5.941, 6.334, 4.806], [4.181, 12.994, 4.626], [13.824, 8.68, 8.973], [2.466, 0.54, 9.451], [11.965, 11.929, 13.705], [10.703, 13.136, 10.428], [2.88, 11.7, 11.199], [4.424, 7.048, 1.233], [3.567, 1.195, 5.504], [1.254, 11.521, 5.327], [7.282, 3.258, 10.226], [6.386, 7.128, 8.668], [11.101, 5.888, 13.645], [1.139, 1.197, 4.829], [10.235, 5.198, 3.205], [6.266, 3.119, 13.841], [13.547, 1.775, 8.871], [12.633, 3.919, 6.167], [9.968, 13.171, 7.052], [6.692, 13.956, 8.989], [9.391, 3.326, 4.682], [2.928, 4.203, 0.438], [12.864, 1.628, 0.161], [14.042, 7.872, 2.868], [12.284, 9.614, 0.565]], "Se": [[1.782, 9.887, 8.519], [1.32, 2.816, 1.558], [9.892, 1.26, 3.461], [0.916, 9.404, 12.054], [0.349, 6.391, 0.927], [0.907, 3.138, 6.32], [6.799, 7.361, 1.353], [4.155, 1.761, 3.22], [7.914, 11.987, 9.742], [8.467, 1.6, 8.851], [10.457, 1.241, 13.617], [0.606, 3.712, 9.843], [1.987, 7.668, 4.166], [12.351, 4.291, 12.29], [4.688, 9.103, 12.39], [5.211, 9.215, 8.594], [11.395, 6.634, 4.739], [11.517, 2.49, 7.813], [4.147, 4.973, 2.388], [2.842, 6.686, 10.074], [10.8, 7.642, 11.992], [4.067, 2.161, 13.804], [2.198, 12.506, 3.322], [11.653, 12.227, 8.447], [5.64, 5.094, 12.499], [8.259, 8.196, 9.791], [12.97, 0.088, 2.011], [12.517, 1.005, 10.978], [4.172, 13.749, 10.948], [3.414, 11.564, 6.406], [0.183, 13.536, 6.258], [5.998, 10.806, 1.701], [10.955, 6.818, 8.254], [7.192, 1.707, 12.065], [12.037, 10.226, 5.575], [2.004, 2.239, 11.089], [0.309, 9.994, 1.779], [8.947, 4.755, 13.633], [8.117, 4.753, 7.297], [5.194, 8.633, 4.867], [8.647, 11.57, 4.303], [2.452, 11.867, 13.615], [0.981, 12.798, 10.167], [7.184, 0.455, 1.523], [4.455, 5.163, 6.368], [5.089, 3.088, 9.17], [6.711, 13.153, 6.67], [7.228, 3.548, 3.608], [0.168, 7.163, 7.136], [6.356, 12.497, 12.842], [11.667, 11.19, 11.435], [9.711, 11.735, 0.547]]}}, "run_times": ["melt and quench on a learned NEP in LAMMPS, and an anneal on PET-MAD-S 1.6, 6 runs (98 to 102 atoms): 699 to 1,343 s each on 4 vCPUs (AMD EPYC, Intel Xeon).", "r²SCAN+rVV10 relaxation in VASP, 6 runs (98 to 102 atoms): 625 to 914 s each on 16 vCPUs (AMD EPYC, Intel Xeon).", "r²SCAN response to a field in VASP, 4 runs (98 to 102 atoms): 1,065 to 1,779 s each on 16 vCPUs (AMD EPYC, Intel Xeon).", "r²SCAN+rVV10 force constants in VASP, 4 runs (98 to 102 atoms): 441 to 704 s each on 16 vCPUs (AMD EPYC).", "r²SCAN+rVV10 elastic constants in VASP, 6 runs (98 to 102 atoms): 592 to 1,325 s each on 16 vCPUs (AMD EPYC, Intel Xeon).", "HSE06 levels in VASP, 4 runs (98 to 102 atoms): 174 to 189 s each on 16 vCPUs (AMD EPYC, Intel Xeon).", "r²SCAN optical spectrum in VASP, 4 runs (98 to 102 atoms): 357 to 457 s each on 16 vCPUs (Intel Xeon)."]}